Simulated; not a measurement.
{"formula": "MgMn4GaC2", "space_group": "P-6m2", "property": "optical response and colour of a metal", "method": {"name": "r²SCAN", "program": "dft", "known_error": "In our tests on 21 metals, its reflectance near 633 nm missed the measured one by 4 percentage points in the median, but by 19 to 28 in copper, TiN and AuAl₂, and in an earlier test by 38 in VN."}, "notes": ["The spectrum is that of independent particles, without local fields or spin–orbit coupling. The free electrons' damping isn't calculated, but taken as 0.1 eV. The transitions between bands are smeared by 0.1 eV, and their lifetimes, which would smooth peaks and dips, are left out.", "A reflectance is a flat surface's at normal incidence, and the colour is that of its mirror reflection in daylight. They and ε are means over polarisations. The film is free-standing and has that mean ε, and the sunlight is AM1.5G. The sphere is far smaller than the wavelength, and a value for a range is a mean over photon energy. The dip is the lowest clear local minimum from 390 to 750 nm, and its place is only rough.", "These are the figures of the magnetic order that is given, and can change much with that order. The plasma energy and colour can be far off if the moments are false.", "The lowest plasmon is taken as the first energy at which ε₁ rises through zero with an ε₂ under 2, or under 5 if that zero is sharp. The strongest peak of energy loss can lie far higher. Over 8 eV ε₁ often grazes zero, so the plasmon can be many eV wide, and another zero could have counted. Its energy hasn't been tested against measurement.", "The remaining notes are on the crystal's structure and ground state.", "r²SCAN can give a metal moments that are too large, or that the real one lacks, and can choose the wrong order."], "structure": {"cell": {"a": 2.928, "c": 13.023}, "sites": [["Mg", "1a", 0, 0, 0], ["Mn", "2g", 0, 0, 0.3427], ["Mn", "2h", "1/3", "2/3", 0.1816], ["Ga", "1d", "1/3", "2/3", 0.5], ["C", "2i", "2/3", "1/3", 0.2596]], "relaxed_in": "r²SCAN", "starting_structure": "a calculated one from the Open Quantum Materials Database"}, "values": {"unscreened_plasma_energy_of_free_electrons_eV": 2.26, "least_unscreened_plasma_energy_over_polarisations_eV": 2.2, "polarisation_of_plasmon_and_onset": "none, as they are those of the mean ε", "lowest_plasmon_eV": 13.33, "interband_onset_eV": null, "reflectance_percent": {"450 nm": 48, "550 nm": 50, "633 nm": 49, "650 nm": 49}, "permittivity_at_633_nm": {"ε1": 5.1, "ε2": 19}, "dip_in_reflectance": {"wavelength_nm": 410, "reflectance_percent": 41}, "interband_ε2": {"0.5 eV": 34, "0.75 eV": 77, "1 eV": 36, "1.25 eV": 27, "1.5 eV": 25, "2 eV": 19, "3 eV": 12, "5 eV": 12}, "colour_CIELAB": {"L*": 76, "a*": -4, "b*": 2, "C*": 5}, "sunlight_absorbed_by_an_opaque_piece_percent": 45, "daylight_through_a_10_nm_film_percent": 23, "width_of_hyperbolic_range_eV": 0.0, "absorption_of_a_small_sphere_in_water_um2_per_um3": {"400 to 700 nm": 14, "700 to 1350 nm": 5.3}, "mean_interband_ε2_from_800_to_2500_nm": 44}, "ground_state": {"method": "r²SCAN", "program": "dft", "energy_above_hull_meV_per_atom": 28, "magnetic_order": "antiferromagnetic"}, "notes_on_the_results": {"notes": ["The free electrons' plasma energy is 2.26 eV (2.3 across c and 2.2 along c). The mean ε₁ first rises through zero at 0.26 eV, but with an ε₂ of 35 that is too damped to count as a plasmon. The lowest zero that is sharp, or has little loss, is the plasmon at 13.33 eV.", "Up to 8 eV, the mean ε₂ of the transitions between bands has a local peak of 81 at 0.7 eV. It is already over 1 at 0.3 eV, the lowest energy that is looked at, so no onset is given. A clear window, in which it stays under 1 just above the plasmon, is looked for only where the plasmon lies under 5 eV.", "At 633 nm, depending on the polarisation, it reflects 51% across c and 44% along c, a contrast of 8 points by the unrounded values.", "The absorption of a small sphere of it in water has no strong, clear peak between 0.5 and 5 eV, but rises to 42 μm² per μm³ by 5 eV. The sphere's plasmon needs ε₁ near −3.5 and a small ε₂.", "From 2.35 eV to 2.84 eV, ε₁ is negative for one polarisation and positive for another, and that is the widest of several such stretches. But to count as hyperbolic it has to be larger in size than ε₂ in both, and no such range is 0.05 eV wide. Within that stretch it comes nearest at 2.52 eV, where ε is −3.1 + 17i across c and 6.4 + 19i along c."]}, "run_times": {"this_property": ["r²SCAN single point with independent-particle optics (8 atoms, 1,156 k-points, 98 bands, k·p interpolation between the k-points, spin-polarised): 73 s on 16 vCPUs (AMD EPYC)."]}}